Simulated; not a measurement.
{"material": "amorphous Ge₄₉S₅₁", "family": "selector and phase-change alloys", "design": {"base": "S", "second": "Ge", "second_percent": 49, "third": null, "third_percent": 0, "fourth": null, "fourth_percent": 0}, "nominal_atomic_percent": {"Ge": 49.0, "S": 51.0}, "method": "One cell of this glass, which learned potentials quenched from the melt and DFT then relaxed. One cell's values scatter about the glass's. The melts were cooled under a load, which was chosen to bring six trial glasses near their measured densities. So fast a quench leaves more disorder than a real glass has, and the composition may really crystallise or unmix. VASP then calculated the cells in r²SCAN+rVV10 at one k-point, without spin. A cell counts as relaxed if no force is over 0.15 eV/Å. A learned potential proposes how the ions follow a strain or a field, and directions in which it slides are pinned. That can leave one cell's modulus a fifth too high. The moduli are Voigt's averages, an upper bound. Neighbours are counted within 0.4 Å of the sum of their covalent radii but not across four-membered rings, and their means are over the atoms. The mean bond length averages each kind of bond's median. The formation energy is from the elements' crystals and molecules, whose runs had their own cutoff and k-meshes, with no correction. The electrons' responses are plain r²SCAN's. The spectrum is of independent electrons on a finer mesh, with the empty bands raised by HSE06's shift. Tauc's line is fitted where α is 100,000 to 400,000 per cm. The index is at 1550 nm, from that spectrum alone. The index leaves out the defects' absorption, below the Tauc gap or under 0.25 eV in r²SCAN. A nearly gapless cell's index can be a fifth from the others'.", "check_against_measurements": {"summary": "Against measurements on chalcogenide films and glasses, this method's mean error, and its root-mean-square error in a change, were: density 3% low and 4% (32 cases, and 1 with no value); Young's modulus 14% low and 20% (32 cases); index 7% high and 11% (18 cases); dielectric constant κ 4% high and 24% (8 cases, and 2 with no value); Tauc gap 22% low and 29% (27 cases). Over amorphous materials of all sorts, they were 1% high and 2% for 50 bond lengths, and 1% high and 13% for 53 coordination numbers. Between like materials the Tauc gap did no better than predicting no change. There were too few cases to judge dielectric constant κ. No formation energy or thermal conductivity was compared.", "properties": {"density": {"bar": "met", "least_change_taken_as_resolved": "10%"}, "Young's modulus": {"bar": "missed, with an error in a change of 20%, against a bar of 13% and 44% for predicting no change", "least_change_taken_as_resolved": "22%"}, "refractive index": {"bar": "missed, with an error in a change of 11%, against a bar of 3.5% and 22% for predicting no change", "least_change_taken_as_resolved": "13%"}, "mean bond length": {"bar": "missed, with an error in a change of 2.7% among films, against a bar of 2% and 22% for predicting no change", "least_change_taken_as_resolved": "4%"}, "mean coordination number": {"bar": "missed, with an error in a change of 13% (15% among films), against a bar of 10% and 69% for predicting no change", "least_change_taken_as_resolved": "17%"}}, "failed": {"Tauc gap, between like materials": "an error in a change of 29%, against a bar of 9% and 24% for predicting no change"}}, "atoms_in_the_cell": {"Ge": 49, "S": 51}, "density_g_per_cm3": 3.666, "youngs_modulus_gpa": 35.215, "mean_coordination": 2.98, "mean_bond_length_angstrom": 2.371, "formation_energy_ev_per_atom": -0.168, "bulk_modulus_gpa": 24.359, "shear_modulus_gpa": 13.985, "failures": [], "structure_from_the_learned_potential": {"cubic_cell_side_angstrom": 13.313, "positions_angstrom": {"Ge": [[3.357, 7.046, 0.374], [5.003, 9.149, 3.499], [9.42, 7.261, 9.096], [0.077, 12.297, 11.065], [8.967, 11.937, 2.946], [1.594, 6.451, 9.409], [9.352, 8.174, 12.697], [5.855, 3.148, 9.919], [4.617, 11.706, 12.88], [7.862, 3.406, 1.269], [1.212, 10.765, 8.023], [7.379, 10.589, 1.352], [6.788, 11.745, 7.634], [1.147, 5.485, 12.577], [8.453, 5.437, 5.353], [4.421, 1.286, 1.931], [9.765, 10.886, 5.095], [3.31, 3.533, 1.872], [11.749, 3.536, 6.036], [0.072, 3.355, 7.909], [5.697, 4.359, 6.046], [11.415, 13.217, 7.782], [11.89, 0.374, 4.302], [4.184, 0.534, 8.481], [1.048, 5.425, 5.284], [0.743, 7.992, 5.378], [9.6, 4.826, 11.791], [12.442, 8.314, 1.413], [2.092, 12.969, 7.184], [8.105, 5.219, 9.834], [12.639, 2.716, 10.213], [10.392, 8.336, 5.272], [6.146, 5.835, 2.418], [10.114, 1.001, 12.246], [2.062, 12.918, 4.644], [11.3, 6.975, 7.394], [5.73, 12.296, 4.621], [2.734, 5.291, 3.537], [0.427, 1.335, 0.164], [5.128, 13.003, 10.697], [10.03, 5.248, 2.04], [12.132, 4.392, 11.999], [5.109, 7.753, 8.872], [2.758, 9.409, 4.619], [2.289, 9.782, 10.034], [6.901, 1.081, 1.574], [5.641, 9.533, 7.028], [12.967, 12.263, 1.198], [8.903, 10.418, 10.377]], "S": [[1.015, 8.089, 10.806], [3.232, 0.12, 0.5], [5.612, 1.717, 11.585], [7.583, 0.362, 3.681], [0.909, 1.143, 11.095], [2.072, 7.04, 2.317], [13.216, 9.044, 7.21], [10.519, 1.774, 5.393], [4.462, 9.63, 10.192], [9.131, 6.875, 3.716], [8.617, 6.141, 0.163], [4.045, 2.765, 8.644], [7.506, 3.637, 4.598], [7.23, 12.217, 9.842], [2.971, 7.2, 7.851], [8.348, 9.106, 8.49], [10.789, 1.451, 9.977], [11.933, 11.793, 5.466], [5.538, 8.005, 1.634], [7.79, 3.239, 8.76], [12.54, 4.56, 4.249], [6.97, 12.598, 0.122], [4.707, 5.99, 4.371], [10.266, 9.239, 1.083], [10.106, 4.867, 6.873], [12.306, 8.589, 3.933], [5.253, 11.194, 2.514], [0.239, 0.955, 7.348], [0.597, 1.108, 3.713], [8.535, 2.913, 12.433], [1.405, 3.418, 0.664], [6.718, 9.251, 4.969], [6.987, 6.253, 6.755], [2.244, 4.725, 10.653], [4.607, 4.938, 0.667], [3.625, 10.574, 6.383], [10.873, 13.266, 2.305], [11.756, 12.021, 12.516], [12.536, 11.409, 9.203], [10.708, 7.694, 10.971], [1.897, 3.964, 6.752], [1.809, 11.053, 3.412], [7.564, 9.176, 11.892], [5.946, 0.461, 7.073], [11.702, 2.499, 0.069], [11.989, 6.07, 1.277], [1.864, 11.188, 11.775], [6.016, 5.241, 10.722], [12.867, 5.626, 8.755], [4.03, 0.771, 4.155], [8.864, 12.107, 6.806]]}}, "structure_relaxed_by_dft": {"cubic_cell_side_angstrom": 13.301, "positions_angstrom": {"Ge": [[3.068, 6.872, 0.214], [5.193, 9.033, 3.501], [9.812, 7.549, 8.95], [0.051, 12.074, 11.091], [8.766, 11.962, 2.927], [1.543, 6.277, 9.492], [9.386, 8.211, 12.545], [5.953, 3.691, 10.131], [4.707, 12.063, 12.676], [7.909, 3.928, 1.957], [1.093, 10.558, 8.032], [7.298, 10.976, 1.056], [6.543, 11.917, 7.738], [1.116, 5.217, 12.586], [8.628, 5.407, 5.233], [4.189, 1.351, 2.056], [9.362, 10.796, 5.111], [3.041, 3.559, 2.025], [11.729, 3.37, 5.994], [0.136, 2.799, 7.707], [6.448, 3.748, 6.908], [11.162, 12.979, 7.776], [11.774, 0.162, 4.37], [3.8, 1.197, 8.36], [0.951, 5.325, 5.642], [0.544, 7.975, 4.917], [9.709, 4.755, 11.724], [12.308, 8.77, 1.344], [2.161, 12.657, 7.187], [8.363, 5.603, 9.826], [12.712, 2.577, 10.078], [10.449, 8.402, 5.184], [5.881, 5.594, 2.359], [9.913, 1.099, 12.056], [1.969, 12.646, 4.652], [11.693, 6.802, 7.268], [5.661, 12.297, 4.646], [2.586, 5.357, 3.676], [0.346, 1.155, 0.182], [4.865, 0.136, 10.506], [10.491, 5.372, 2.046], [12.17, 4.208, 11.866], [5.008, 7.515, 8.778], [2.839, 9.223, 4.534], [2.281, 9.583, 10.005], [6.659, 1.527, 1.777], [5.686, 9.54, 7.109], [12.792, 11.931, 1.247], [8.809, 10.574, 10.402]], "S": [[1.022, 7.94, 10.894], [3.142, 0.131, 0.558], [5.331, 2.133, 11.56], [7.418, 0.44, 3.696], [0.869, 0.959, 11.088], [2.188, 7.154, 2.321], [13.19, 8.948, 7.003], [10.482, 1.537, 5.593], [4.45, 9.326, 10.225], [9.287, 6.92, 3.678], [8.963, 6.156, 0.121], [4.599, 3.951, 8.419], [8.149, 3.508, 4.255], [7.046, 12.38, 9.906], [2.795, 7.091, 7.864], [8.698, 9.377, 8.333], [10.77, 1.538, 9.784], [11.659, 11.613, 5.58], [5.974, 7.82, 1.765], [7.91, 3.467, 8.962], [12.605, 4.285, 4.206], [6.858, 13.155, 0.179], [4.736, 5.544, 4.342], [10.022, 9.334, 1.048], [10.157, 4.757, 6.859], [12.089, 9.208, 3.665], [5.355, 11.094, 2.49], [0.092, 0.541, 7.326], [0.498, 0.861, 3.746], [8.54, 2.957, 12.329], [1.176, 3.314, 0.755], [6.827, 9.226, 5.085], [7.116, 6.102, 6.677], [2.346, 4.562, 10.698], [4.369, 4.839, 0.645], [3.639, 10.416, 6.338], [10.73, 13.147, 2.351], [11.692, 11.781, 12.507], [12.47, 11.155, 9.267], [10.923, 8.002, 10.934], [1.977, 3.409, 6.69], [2.005, 10.936, 3.228], [7.531, 8.968, 11.649], [5.698, 0.653, 7.129], [11.635, 2.381, 13.285], [12.323, 6.45, 1.279], [1.939, 11.083, 11.726], [6.414, 5.691, 11.038], [12.789, 5.505, 8.978], [3.879, 0.674, 4.241], [8.49, 12.297, 6.594]]}}, "run_times": ["melt and quench on a learned NEP in LAMMPS, and an anneal on PET-MAD-S 1.6, 6 runs (100 atoms): 829 to 928 s each on 4 vCPUs (Intel Xeon).", "r²SCAN+rVV10 relaxation in VASP, 6 runs (100 atoms): 353 to 1,541 s each on 16 vCPUs (AMD EPYC, Intel Xeon).", "r²SCAN response to a field in VASP, 4 runs (100 atoms): 1,248 to 2,606 s each on 16 vCPUs (AMD EPYC, Intel Xeon).", "r²SCAN+rVV10 force constants in VASP, 4 runs (100 atoms): 432 to 709 s each on 16 vCPUs (AMD EPYC, Intel Xeon).", "r²SCAN+rVV10 elastic constants in VASP, 6 runs (100 atoms): 592 to 1,098 s each on 16 vCPUs (AMD EPYC, Intel Xeon).", "HSE06 levels in VASP, 4 runs (100 atoms): 120 to 210 s each on 16 vCPUs (AMD EPYC, Intel Xeon).", "r²SCAN optical spectrum in VASP, 4 runs (100 atoms): 342 to 619 s each on 16 vCPUs (AMD EPYC, Intel Xeon)."]}